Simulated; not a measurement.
{"formula": "GdAlO3", "space_group": "Pnma", "property": "effective masses", "method": {"name": "r²SCAN without spin–orbit coupling or phonons, as the bare bands' conductivity masses, averaged over each edge's carriers at 300 K", "program": "The DFT code and BoltzTraP2 26.3.1"}, "notes": ["A carrier's mass is the harmonic mean over directions.", "The distance to the next band is the least at one k-point, among the states within 0.1 eV of the edge.", "Spin–orbit coupling on its heavy atoms can change the masses markedly.", "The moments are held in their order, which a real crystal may have lost at 300 K. Another order, even of nearly the same energy, can halve or double a heavy mass.", "Values are capped at 50 mₑ. A heavier mass is only rough, and the interpolation's noise can make it far too light.", "Coordinates of k are in the reciprocal axes of the conventional cell.", "The remaining notes are on the crystal's structure and ground state.", "The gap in r²SCAN is typically 20 to 30% too narrow, by our tests.", "r²SCAN can choose the wrong magnetic order, or give one to a crystal that really has none."], "caution": "Some of these results are doubtful; see the notes after them.", "structure": {"cell": {"a": 5.307, "b": 7.444, "c": 5.247}, "sites": [["Gd", "4c", 0.0397, 0.25, 0.491], ["Al", "4a", 0, 0, 0], ["O", "4c", 0.4849, 0.25, 0.5742], ["O", "8d", 0.2147, 0.5394, 0.7152]], "relaxed_in": "r²SCAN", "starting_structure": "a measured one from the Crystallography Open Database"}, "values": {"electron_mass_mₑ": "over 50", "electron_masses_by_direction_mₑ": {"along b": "over 50", "along c": "over 50", "along a": "over 50"}, "electron_density_of_states_mass_mₑ": 45, "effective_density_of_conduction_states_at_300_K_per_cm3": 7.5e+21, "conduction_bottom_at": "zone-boundary point k = (0.5, 0, 0)", "distance_to_the_next_conduction_band_of_its_spin_eV": 0.0, "hole_mass_mₑ": 3.0, "hole_masses_by_direction_mₑ": {"along a": 2.6, "along c": 3.2, "along b": 3.5}, "hole_density_of_states_mass_mₑ": 7.0, "effective_density_of_valence_states_at_300_K_per_cm3": 4.7e+20, "valence_top_at": "zone-boundary point k = (0.5, 0, 0.5)", "distance_to_the_next_valence_band_of_its_spin_eV": 0.0}, "ground_state": {"method": "r²SCAN", "program": "dft", "energy_above_hull_meV_per_atom": 0, "magnetic_order": "antiferromagnetic"}, "notes_on_the_results": {"notes": ["Electrons, whose edge lies at the zone-boundary point k = (0.5, 0, 0): 67 mₑ along b, 110 along c and 160 along a, with a harmonic mean of 98. Their density-of-states mass, with all bands and valleys, is 44.7 mₑ. At the edge's own wavevector, the next band of its spin lies 0.05 eV higher. Among the states within 0.1 eV of the edge, that vertical distance falls to zero.", "Two bands of one spin meet at the valence top.", "HSE06 puts the conduction bottom at Γ, so the electrons' masses may differ from these.", "HSE06 puts the valence top at Γ, so the holes' masses may differ from these.", "The conduction bottom is probably gadolinium's empty 4f level, as it chiefly was in 161 of the 162 similar crystals with such heavy electrons whose edges we analysed. The electrons' masses then depend strongly on where that level falls, and in one repeat a second code's was nearly three times as heavy."], "on_the_method": {"known_error": "We have no test on magnets or on bands as narrow as its electrons' and holes', whose masses depend strongly on the functional, and whose real carriers often hop as small polarons."}}, "run_times": {"this_property": ["r²SCAN single point with band energies, 7 runs (20 atoms, 200 k-points, spin-polarised): from 47 s (bands at 2 k-points) to 2.6 min (bands at 283 k-points) on 16 vCPUs, summing to 12 min.", "BoltzTraP2, band interpolation and Boltzmann transport (20 atoms, 44 bands, 570 irreducible k-points): 41 s on 4 vCPUs (AMD EPYC).", "Together these used 3.3 vCPU-hours."]}}